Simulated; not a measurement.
{"formula": "MnUI6", "space_group": "P-31m", "property": "band gap", "method": {"name": "HSE06, without phonons or spin–orbit coupling", "program": "dft", "known_error": "We have no test on such magnets, and in our tests on four magnetic dioxides of actinides HSE06 missed the measured gap by 0.3 eV on average."}, "notes": ["Whether the gap is direct is judged in the zone of the magnetic cell, which is twice as large as the crystal's primitive cell and folds its bands.", "Spin–orbit coupling, which is left out, splits a partly filled f shell, and may change this gap markedly.", "The remaining notes are on the crystal's structure and ground state.", "A partly filled 5f shell has several states in r²SCAN, and a calculation can end in one that is up to 0.1 eV per atom above the lowest, with another gap and another ranking of the magnetic orders. An order of the 5f electrons can distort a crystal far more here than it really does: in our tests it strained a cubic one by 3.5%.", "The ground state's moments on uranium are the spins alone, without the orbital moments that spin–orbit coupling brings. The real moments on uranium, and their order, may be quite different, or they may vanish.", "r²SCAN puts the filled 5f levels of uranium too high and the empty ones too low, so the real gap may be much wider than r²SCAN's, as it was by 1.5 to 2 eV in our tests of three dioxides.", "r²SCAN+U+rVV10 can choose the wrong magnetic order, or give one to a crystal that really has none."], "caution": "The crystal's structure or ground state is in some doubt; see the notes after the results.", "structure": {"cell": {"a": 7.269, "c": 7.154}, "sites": [["Mn", "1a", 0, 0, 0], ["U", "1b", 0, 0, 0.5], ["I", "6k", 0.3254, 0, 0.24]], "relaxed_in": "r²SCAN+U+rVV10 (U = 1.7 eV on Mn)", "starting_structure": "a calculated one from the Alexandria database"}, "values": {"band_gap_eV": 2.41, "gap_type": "indirect", "least_direct_gap_eV": 2.46, "band_gap_with_spin_orbit_eV": null, "sizes_of_the_largest_moments_within_atomic_spheres_μB": {"Mn": 4.61, "U": 2.0}}, "ground_state": {"method": "r²SCAN+U+rVV10", "program": "dft", "energy_above_hull_meV_per_atom": 3, "band_gap_eV": 0.86, "band_gap_with_spin_orbit_eV": 0.65, "magnetic_order": "antiferromagnetic", "kind_of_order_is_decided_in_this_method": false}, "notes_on_the_results": {"notes": ["HSE06 with spin–orbit coupling isn't set up here for magnets. The change that the coupling makes in r²SCAN+U+rVV10 would leave a gap of 2.19 eV, but what it does to this partly filled shell there needn't hold in HSE06.", "The remaining notes are on the crystal's structure and ground state.", "The crystal's relaxation began in space group C2/m with 8 atoms in the primitive cell, and ended within 0.03 Å of the higher symmetry of space group P-31m.", "The magnetic order is undecided, since the lowest states are too close to rank with confidence.", "The gap depends on the order: in r²SCAN+U+rVV10 and on the same k-points, another state, with a net moment of 3.0 μB per formula unit, has a gap that is 0.06 eV narrower.", "The ground state's band edges weren't searched for again with spin–orbit coupling, so its gap with that may be too wide."]}, "run_times": {"this_property": ["HSE06 single point with band energies, 2 runs (16 atoms, 12 k-points, bands at 8 k-points, spin-polarised): 9.9 to 73 min each on 32 vCPUs.", "PBEsol+U single point, 2 runs (16 atoms, 4 k-points, spin-polarised): 20 s to 4.5 min each on 4 vCPUs.", "PBEsol+U search for the lowest filling of the orbitals (16 atoms, 4 k-points, spin-polarised, light settings): 5.0 min on 4 vCPUs (Intel Xeon Platinum 8488C).", "Together these used 45 vCPU-hours."]}}